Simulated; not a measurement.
{"material": "F-43m NiMnSb(100) on I4/mcm Ta₂B(001)", "family": "joints between two conductors", "design": {"substrate": "Ta2B", "film": "NiMnSb", "fit": 1}, "method": "One abrupt interface between two stoichiometric slabs in vacuum, at 0 K, with the film strained to the substrate. Indices are on the axes of each space group's standard setting. Each crystal was relaxed beforehand in r²SCAN+rVV10 in VASP. The learned potential PET-MAD ranked its faces and endings, and with D3 chose the arrangement, and but for magnetic metals and some other magnets set the film's thinning and inner displacements and each slab's far face, which DFT holds as they are. r²SCAN+rVV10 in our DFT code (PAW, 480 eV, dipole correction) relaxed up to 6 Å on each side of the interface, and the same atoms of each slab alone, for up to three pairs of endings. The values are those of the pair with the highest work of separation less the cost of its two cuts, which is the potential's less what the bare slabs gain in DFT.", "check_against_measurements": {"summary": "The works were compared with published values for 30 pairs. The 6 pairs of solid elements, whose values rest on estimated surface energies, were 0.27 J/m² off (root mean square), but the 24 of a metal on a carbide, nitride or boride, mostly measured as liquid drops and then raised by 28% (the median by which the solid metals' calculated surface energies exceed their liquids' measured surface tensions), were 1.3 J/m² too high on average, and their differences hardly beat predicting none (1.15 against 1.26 J/m²). The work functions of 41 faces, nearly all of elements, were 0.31 eV off, and 0.11 eV too low on average. Works between other compounds, and the distance, are unchecked. About a fifth of the library was added after this comparison: most of its magnets, ordered alloys and semimetals, every crystal of over 24 atoms, and those with Pr, Nd or a noble gas.", "properties": {"work of separation": {"bar": "missed, with an error in a change of 1.18 J/m², against a bar of 0.45 and 1.44 for predicting no change", "least_change_taken_as_resolved": "1.45 J/m²"}, "contact potential": {"bar": "missed, with an error in a change of 0.41 eV, against a bar of 0.30 and 0.82 for predicting no change", "least_change_taken_as_resolved": "0.45 eV"}}}, "warnings": ["r²SCAN often makes a magnetic metal's moments too large, as it may NiMnSb's.", "Nothing tests how far the two crystals would react in time, or whether this interface could be grown. Other faces, endings or oxygen contents can give very different values."], "substrate": {"formula": "Ta2B", "space_group": "I4/mcm", "lattice_lengths_A": [5.768, 5.768, 4.861], "face": "(001)", "cells_in_the_ending": 1, "outer_planes_before_relaxing": "Ta₄, B₂ at 1.2 Å, Ta₄ at 2.4 Å", "on_the_relaxed_bare_face": "each element's outermost atom lies at a depth of 0.0 Å for Ta and 1.1 Å for B", "bare_work_function_eV": 5.02}, "film": {"formula": "NiMnSb", "space_group": "F-43m", "lattice_lengths_A": [5.867, 5.867, 5.867], "face": "(100)", "cells_in_the_ending": 1, "outer_planes_before_relaxing": "Ni, MnSb at 1.5 Å, Ni at 2.9 Å", "on_the_relaxed_bare_face": "each element's outermost atom lies at a depth of 0.0 Å for Ni, 1.3 Å for Sb and 1.4 Å for Mn", "note": "The lattice lengths are the unstrained crystal's, and the bare levels the strained film's.", "bare_work_function_eV": 3.84}, "fit": "2 cells of NiMnSb(100) on 1 of Ta₂B(001), with [010] along [010], in 33.3 Å² and 54 atoms; the film is strained by −1.7% and −1.7% in the plane and +1.8% along its normal", "values": {"work_of_separation_J_per_m2": 4.56, "shortest_distance_across_A": 2.53, "contact_potential_eV": -1.18}, "standard_errors": {}, "definitions": {"work_of_separation_J_per_m2": "The energy to part the interface into two relaxed slabs, with the film still strained.", "shortest_distance_across_A": "The shortest distance between an atom of the substrate and one of the film.", "contact_potential_eV": "The film's work function less the substrate's, on the bare faces that join."}, "search": ["the learned potential PET-MAD, with D3's dispersion, relaxed 48 placings of 6 pairs of endings, and has a work of separation of 5.10 J/m² for this one", "Ta₂B ends, before relaxing and in one cell of its face, in Ta₄, B₂ at 1.2 Å, Ta₄ at 2.4 Å", "NiMnSb ends, before relaxing and in one cell of its face, in Ni, MnSb at 1.5 Å, Ni at 2.9 Å", "the potential has no spin, and was given Ti in place of Mn", "in the search, magnetic NiMnSb kept its bulk's structure throughout"], "other_endings": ["in the same DFT with Ta₂B ending in B, Ta₄ at 1.2 Å, B₂ at 2.4 Å (the cut goes through a plane of B₂, and leaves it partly filled, with B), which ranks 0.97 J/m² behind: contact potential −1.40 eV and work of separation 3.58 J/m², with a bare work function of 5.23 eV for Ta₂B and Ni–B nearest across (its joined cell's furthest atom, of B, moved 0.89 Å)", "in the same DFT with NiMnSb ending in MnSb, Ni at 1.5 Å, MnSb at 2.9 Å, which ranks 1.32 J/m² behind: contact potential −0.71 eV and work of separation 3.32 J/m², with a bare work function of 4.31 eV for NiMnSb and Mn–Ta nearest across (its joined cell's furthest atom, of Ta, moved 0.14 Å)"], "bonding": "shortest distance across 2.53 Å (Ni–Ta, the film's atom first); contacts within 1.17 times their covalent radii and 0.7 Å of both atoms' shortest: Ni–Ta 24.0 per nm² at 2.53–2.56 Å, Sb–Ta 6.0 per nm² at 2.97 Å, Mn–Ta 6.0 per nm² at 2.99 Å", "magnetism": ["bulk NiMnSb is ferromagnetic, with 3.9 µB on Mn and 4.0 µB for each formula unit, which came lowest from 9 collinear starts in VASP's r²SCAN before it was relaxed, by 77 meV for each magnetic atom; longer and non-collinear orders weren't tried, and the real crystal's may differ", "in our DFT code's spheres, which differ from VASP's, its magnetic atoms nearest the interface have 3.8 µB on Mn, against 3.9 µB on Mn at the bare face; inside the slab they have 3.8 µB on Mn", "with spins started as in the bulk, the joined cell has 32.7 µB, and its parts 34.1"], "moments_of_the_structures_atoms_bohr_magnetons": [0.0, 0.0, -0.01, -0.01, -0.02, -0.02, -0.0, -0.0, -0.0, -0.0, 0.0, 0.0, -0.0, -0.0, 0.0, 0.0, 0.01, 0.01, -0.0, -0.0, -0.0, -0.0, -0.0, -0.0, 0.0, 0.0, 0.01, 0.01, -0.06, -0.06, 4.06, -0.09, 0.15, 3.82, -0.06, 0.21, 3.84, -0.06, 0.19, 3.78, -0.02, 0.23, 4.06, -0.09, 0.15, 3.82, -0.06, 0.21, 3.84, -0.06, 0.28, 3.78, -0.02, 0.23], "structure": {"cell_A": [[5.768, 0.0, 0.0], [0.0, 5.768, 0.0], [0.0, 0.0, 35.84]], "symbols": "B B Ta Ta Ta Ta B B Ta Ta Ta Ta B B Ta Ta Ta Ta B B Ta Ta Ta Ta B B Ta Ta Ta Ta Mn Sb Ni Mn Sb Ni Mn Sb Ni Mn Sb Ni Mn Sb Ni Mn Sb Ni Mn Sb Ni Mn Sb Ni", "substrate_atoms": 30, "positions_from_the_learned_potential_A": [[2.89, 2.88, 6.8], [0.0, 0.0, 6.8], [1.91, 0.98, 7.44], [3.87, 4.79, 7.43], [4.79, 1.91, 7.44], [0.98, 3.87, 7.43], [0.0, 5.77, 8.63], [2.89, 2.88, 8.63], [4.8, 3.85, 9.88], [0.97, 1.92, 9.88], [1.92, 4.8, 9.88], [3.86, 0.97, 9.88], [2.88, 2.88, 11.13], [0.0, 5.77, 11.13], [1.93, 0.96, 12.31], [3.84, 4.81, 12.31], [4.81, 1.93, 12.31], [0.96, 3.84, 12.31], [0.0, 5.77, 13.53], [2.89, 2.88, 13.53], [4.79, 3.86, 14.75], [0.98, 1.91, 14.75], [1.92, 4.8, 14.75], [3.85, 0.97, 14.75], [2.88, 2.88, 15.96], [5.77, 5.77, 15.96], [1.92, 0.97, 17.19], [3.85, 4.8, 17.19], [4.81, 1.92, 17.1], [0.96, 3.84, 17.1], [4.33, 4.32, 29.04], [4.33, 1.44, 29.04], [0.0, 2.88, 27.55], [4.33, 1.44, 26.05], [4.33, 4.32, 26.05], [2.88, 2.88, 24.56], [4.33, 4.32, 23.07], [4.33, 1.44, 23.07], [0.0, 2.88, 21.57], [4.33, 1.44, 20.08], [4.33, 4.32, 20.08], [2.88, 2.88, 18.58], [1.44, 1.44, 29.04], [1.44, 4.32, 29.04], [2.88, 5.76, 27.55], [1.44, 4.32, 26.05], [1.44, 1.44, 26.05], [0.0, 5.76, 24.56], [1.44, 1.44, 23.07], [1.44, 4.32, 23.07], [2.88, 5.76, 21.57], [1.44, 4.32, 20.08], [1.44, 1.44, 20.08], [0.0, 5.76, 18.58]], "relaxed_positions_A": [[2.89, 2.88, 6.8], [0.0, 0.0, 6.8], [1.91, 0.98, 7.44], [3.87, 4.79, 7.43], [4.79, 1.91, 7.44], [0.98, 3.87, 7.43], [0.0, 5.77, 8.63], [2.89, 2.88, 8.63], [4.8, 3.85, 9.88], [0.97, 1.92, 9.88], [1.92, 4.8, 9.88], [3.86, 0.97, 9.88], [2.88, 2.88, 11.13], [0.0, 5.77, 11.13], [1.93, 0.95, 12.3], [3.84, 4.82, 12.3], [4.82, 1.93, 12.3], [0.95, 3.84, 12.3], [0.0, 5.77, 13.53], [2.88, 2.88, 13.53], [4.81, 3.85, 14.73], [0.96, 1.92, 14.73], [1.92, 4.8, 14.74], [3.85, 0.96, 14.74], [2.88, 2.88, 15.97], [5.77, 5.77, 15.98], [1.92, 0.96, 17.18], [3.85, 4.8, 17.18], [4.81, 1.93, 17.13], [0.96, 3.84, 17.13], [4.33, 4.32, 29.03], [4.33, 1.44, 29.03], [0.0, 2.88, 27.53], [4.33, 1.44, 26.04], [4.33, 4.32, 26.04], [2.88, 2.88, 24.55], [4.33, 4.32, 23.06], [4.33, 1.44, 23.05], [0.0, 2.88, 21.56], [4.28, 1.4, 20.03], [4.35, 4.3, 20.06], [2.88, 2.88, 18.52], [1.44, 1.44, 29.03], [1.44, 4.32, 29.03], [2.88, 5.76, 27.53], [1.44, 4.32, 26.04], [1.44, 1.44, 26.04], [0.0, 5.76, 24.55], [1.44, 1.44, 23.06], [1.44, 4.32, 23.05], [2.88, 5.76, 21.57], [1.48, 4.37, 20.03], [1.42, 1.47, 20.06], [0.0, 5.77, 18.52]], "largest_force_eV_per_A": 0.042}, "run_times": ["structure search with the learned potential PET-MAD and D3 (54 atoms): 180 s on 16 vCPUs (AMD EPYC).", "r²SCAN+rVV10 relaxation of a slab in our DFT code, 7 runs (24 to 54 atoms): 44 to 415 s each on 16 vCPUs (AMD EPYC, Intel Xeon).", "r²SCAN+rVV10 single point of a slab in our DFT code, 7 runs (24 to 54 atoms): 19 to 271 s each on 16 vCPUs (AMD EPYC, Intel Xeon)."]}